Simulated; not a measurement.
{"formula": "Lu2AlSi2", "space_group": "Immm", "property": "plasma frequency and Fermi velocity", "method": {"name": "r²SCAN", "program": "The DFT code and BoltzTraP2 26.3.1", "known_error": "In our tests on 28 metals, its plasma frequencies missed the measured ones by 13% in the median and were mostly too high, most of all in the magnets Fe and FeSn, at 1.7 and 2.6 times the measured."}, "notes": ["BoltzTraP2 interpolated the bands from 356 irreducible k-points. The sums over the Fermi surface are at 300 K, without spin–orbit coupling. The plasma frequency is Drude's, unscreened. All electrons are taken to have one mean free path λ, which isn't calculated. Correlations that make electrons heavier are left out."], "structure": {"cell": {"a": 3.999, "b": 5.621, "c": 8.394}, "sites": [["Lu", "4i", 0, 0, 0.2895], ["Al", "2b", 0, 0.5, 0.5], ["Si", "4g", 0, 0.2892, 0]], "relaxed_in": "r²SCAN", "starting_structure": "a measured one from the Crystallography Open Database"}, "values": {"plasma_frequency_eV": 4.47, "rms_fermi_velocity_1e5_m_per_s": 5.68, "resistivity_times_mean_free_path_1e-16_ohm_m2": 15.3, "lowest_plasma_frequency_eV": 3.35, "highest_plasma_frequency_eV": 5.64, "resistivity_times_mean_free_path_along_best_axis_1e-16_ohm_m2": 10.1, "resistivity_times_mean_free_path_along_worst_axis_1e-16_ohm_m2": 25.3}, "ground_state": {"method": "r²SCAN", "program": "dft", "energy_above_hull_meV_per_atom": 0, "magnetic_order": "none"}, "notes_on_the_results": {"notes": ["The plasma frequency is 5.64 eV along b, 4.12 along a and 3.35 along c, with a root mean square of 4.47.", "The resistivity times λ is 10.1 × 10⁻¹⁶ Ω m² along b, 17.4 along a and 25.3 along c, with a harmonic mean of 15.3."]}, "run_times": {"this_property": ["r²SCAN single point with band energies, 3 runs (5 atoms, 576 k-points): from 8 s (bands at 152 k-points) to 16 s (bands at 320 k-points) on 4 vCPUs (AMD EPYC), summing to 35 s.", "BoltzTraP2, band interpolation and Boltzmann transport, 2 runs (5 atoms, 3 bands): 8 s (152 irreducible k-points) and 8 s (356 irreducible k-points) on 4 vCPUs (Intel Xeon).", "Together these used 3.4 vCPU-minutes."]}}